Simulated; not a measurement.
{"formula": "Ag12Zn3Al", "space_group": "P4/mmm", "property": "relaxed structure and formation energy", "method": {"name": "r²SCAN", "program": "dft", "known_error": "On alloys and other crystals with few anions or none in our tests, it missed measured formation enthalpies by 0.05 eV per atom and volumes by 1.5% on average. Its competing phases and elements may have used any of our builds. Put on one zero, their energies agreed within 0.13 meV per atom in nine of ten, but about one magnetic run in fifty ended in another state."}, "notes": ["A learned potential took the relaxation's first steps, and DFT finished it. No distortion of lower symmetry was looked for, except any that an order of spins or orbitals brings, so the crystal may be unstable against one.", "The hull is built from a list of measured and predicted phases of these elements, in the same method. Most of those were relaxed by a learned potential and then loosely by DFT, which in a few left the potential's cell as it was.", "In our tests the cohesive energies of 22 transition metals missed by 0.4 eV per atom on average, and a compound carries its elements' errors in proportion.", "The states at the Fermi level are averaged over about 0.1 eV.", "A label such as Ag1 counts that element's sites, in the structure's order.", "The formation energy is relative to fcc Ag, hcp Zn and fcc Al.", "Our list of phases has no other structure of this formula, so none was compared."], "values": {"formation_energy_eV_per_atom": -0.014, "energy_above_hull_meV_per_atom": 26, "cohesive_energy_eV_per_atom": 2.67, "band_gap_eV": 0.0, "states_at_fermi_level_per_eV_per_atom": 0.28, "unenhanced_sommerfeld_coefficient_mJ_per_K2_per_mol_of_atoms": 0.66, "density_g_per_cm3": 9.53, "volume_Å3_per_atom": 16.53, "magnetic_order": "none", "dimensions_of_bonding": 3, "is_polar": false, "nearest_neighbours_Å": {"Ag–Ag": 2.85, "Ag–Zn": 2.85, "Ag–Al": 2.86}, "neighbours": {"Ag1, Ag3 and Ag4": "8 Ag at 2.85 to 2.86 Å and 4 Zn at 2.85 to 2.86 Å [cuboctahedron]", "Ag2": "8 Ag at 2.86 Å and 4 Al at 2.86 Å [cuboctahedron]", "Ag5": "8 Ag at 2.86 Å, 2 Al at 2.86 Å and 2 Zn at 2.86 Å [cuboctahedron]", "Zn1 and Zn2": "12 Ag at 2.85 to 2.86 Å [cuboctahedron]", "Al": "12 Ag at 2.86 Å [cuboctahedron]"}, "lowest_mixture_of_other_formulas": [{"formula": "Ag2Zn", "space_group": "P-62m", "share_of_atoms": 0.562, "formation_energy_eV_per_atom": -0.038, "structure_is_from": "Alexandria"}, {"formula": "Ag4Al", "space_group": "P2_13", "share_of_atoms": 0.312, "formation_energy_eV_per_atom": -0.062, "structure_is_by_analogy": true}, {"formula": "Ag", "share_of_atoms": 0.125}], "energy_above_that_mixture_meV_per_atom": 26}, "structure": {"cell": {"a": 4.048, "c": 16.137}, "sites": [["Ag", "1a", 0, 0, 0], ["Ag", "1b", 0, 0, 0.5], ["Ag", "2g", 0, 0, 0.2491], ["Ag", "4i", 0, 0.5, 0.1245], ["Ag", "4i", 0, 0.5, 0.3747], ["Zn", "1c", 0.5, 0.5, 0], ["Zn", "2h", 0.5, 0.5, 0.2491], ["Al", "1d", 0.5, 0.5, 0.5]], "relaxed_in": "r²SCAN", "before_relaxation": {"source": "a calculated one from the Alexandria database", "space_group": "P4/mmm", "cell": {"a": 4.052, "c": 16.67}, "sites": [["Ag", "1a", 0, 0, 0], ["Ag", "1b", 0, 0, 0.5], ["Ag", "2g", 0, 0, 0.2499], ["Ag", "4i", 0, 0.5, 0.1251], ["Ag", "4i", 0, 0.5, 0.3755], ["Zn", "1c", 0.5, 0.5, 0], ["Zn", "2h", 0.5, 0.5, 0.251], ["Al", "1d", 0.5, 0.5, 0.5]]}}, "notes_on_the_results": {"notes": ["No lower state came from starting with parallel spins."]}, "run_times": {"relaxation_and_ground_state": ["The learned potential PET-MAD, first guess at the structure, which DFT may not use (16 atoms): 12 s on 4 vCPUs (AMD EPYC).", "r²SCAN single point, 4 runs (16 atoms): from 13 s (144 k-points, spin-polarised, light settings) to 22 s (32 k-points, spin-polarised) on 4 vCPUs, summing to 68 s.", "r²SCAN single point (16 atoms, 768 k-points): 27 s on 16 vCPUs (Intel Xeon).", "r²SCAN relaxation, 2 runs (16 atoms): 23 s (768 k-points, 4 steps) and 28 s (243 k-points, 5 steps) on 16 vCPUs (Intel Xeon).", "r²SCAN single point with band energies (16 atoms, 196 k-points, bands at 103 k-points): 26 s on 16 vCPUs (Intel Xeon).", "Together these used 33 vCPU-minutes."]}}